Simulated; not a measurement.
{"formula": "Na2Ti3O7", "space_group": "P2_1/m", "property": "the electronic and static permittivities, Born charges and optical vibrations at Γ", "method": {"name": "the dielectric response, starting from the crystal as relaxed in r²SCAN+rVV10", "program": "our DFT code", "run_in": "r²SCAN+rVV10", "as_run": ["Our DFT code calculated the response to a field by perturbation theory in r²SCAN, and the vibrations at Γ from displacements in r²SCAN+rVV10, for the relaxed crystal."], "by_quantity": ["birefringence: r²SCAN, of the electrons alone, at long wavelengths; in size", "electronic permittivity: r²SCAN", "refractive index: r²SCAN, of the electrons alone, at long wavelengths"], "in_general": "Perturbation theory gives the electronic permittivity and, except in most magnets, the Born charges. Where it can't take the ground state's functional, another stands in. Harmonic vibrations give the ions' part. Against measurements, r²SCAN's electronic permittivity was typically 5% off (HSE06's 2%), at worst 31% high or 66% low, and the top frequency 3%. Across 120 crystals, r²SCAN's static permittivity was typically 4% off below 20, and 21% above. Our DFT code gives the electrons' response and force constants. A repeat uses VASP. Our own scripts take slopes where runs give only forces or Berry phases, impose symmetry and sum rules, find the modes, and apply Gonze and Lee's formulas."}, "notes": ["Our DFT code calculated the response to a field by perturbation theory in r²SCAN, and the vibrations at Γ from displacements in r²SCAN+rVV10, for the relaxed crystal."], "structure": {"cell": {"a": 8.51, "b": 3.778, "c": 9.102, "beta": 101.77}, "sites": [["Na", "2e", -0.0019, 0.25, 0.1587], ["Na", "2e", 0.182, 0.25, 0.584], ["Ti", "2e", 0.5306, 0.25, 0.2804], ["Ti", "2e", 0.6479, 0.25, 0.9856], ["Ti", "2e", 0.751, 0.25, 0.6772], ["O", "2e", 0.3018, 0.25, 0.3162], ["O", "2e", 0.4145, 0.25, 0.0432], ["O", "2e", 0.5156, 0.25, 0.7538], ["O", "2e", 0.6486, 0.25, 0.4638], ["O", "2e", 0.7198, 0.25, 0.1889], ["O", "2e", 0.8274, 0.25, 0.9096], ["O", "2e", 0.9463, 0.25, 0.6527]], "relaxed_in": "r²SCAN+rVV10", "starting_structure": "a measured one from the Crystallography Open Database"}, "values": {"electronic_permittivity": "4.2 (in r²SCAN)", "static_permittivity": 24.0, "refractive_index": "2.048 (in r²SCAN)", "birefringence": "0.265 (in r²SCAN)", "lowest_optical_vibration_at_Γ_in_cm⁻¹": 74, "highest_vibration_at_Γ_without_the_longitudinal_shift_in_cm⁻¹": 917, "highest_vibration_at_Γ_with_the_longitudinal_shift_in_cm⁻¹": 963}, "notes_on_the_results": {"notes": ["Electronic permittivity ε∞, with the ions held: 4.43 along b, and from 3.54 to 4.61 in the plane of a and c, with a mean of 4.20. Well below the gap and above the vibrations, the mean gives a refractive index of 2.048, and the birefringence is 0.265.", "Born charges in e, as means over directions, with their range over an element's sites: Na +1.18 to +1.20, Ti +4.55 to +4.98, O −2.69 to −1.96.", "Static permittivity, with the ions free and the cell held: 22.1 along b, and from 8.74 to 41.1 in the plane of a and c, with a mean of 24.0. Of the 19.8 that the ions add to the mean, 4.87 comes from the vibration at 76 cm⁻¹ (kinetic energy 87% Na), 2.14 from that at 443 cm⁻¹ (87% O and 13% Ti) and 2.08 from that at 210 cm⁻¹ (56% Na, 24% Ti and 20% O). The polar vibrations' mean frequency, weighted by what each adds and taken over inverse squares, is 133 cm⁻¹.", "Optical vibrations at Γ, without the longitudinal shift, run from 74 to 917 cm⁻¹, and number 69. The lowest one's kinetic energy is 90% Na, and the highest one's 82% O and 17% Ti. With the field that a long polar wave brings, the highest frequency in any direction is 963 cm⁻¹."]}, "run_times": {"this_calculation": ["Our DFT code, r²SCAN+rVV10 finite-difference Γ-point phonons with their ground state (24 atoms, 36 k-points): 44 min on 16 vCPUs (AMD EPYC).", "Our DFT code, r²SCAN DFPT permittivity and Born charges with their ground state (24 atoms, 36 k-points, 96-point k-mesh for the field's response in a reduced basis): 3.4 min on 16 vCPUs (Intel Xeon).", "Together these used 13 vCPU-hours."]}}